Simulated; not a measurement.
{"formula": "TiRh4Zn2In", "space_group": "P4/mmm", "property": "electric field gradients and quadrupole couplings", "method": {"name": "r²SCAN", "program": "dft", "known_error": "In our tests on 74 crystals, 83 quadrupole couplings of various elements lay typically 10% from the measured ones, and within 25% four times in five, though small ones can be far off."}, "notes": ["The gradients are for atoms at rest. Vzz is the tensor's principal value of largest size. A coupling is the size of eQVzz/h, for the isotope's tabulated quadrupole moment Q (Stone, IAEA, INDC(NDS)-0833, 2021). A site's number counts its element's sites in the structure's order.", "Spin–orbit coupling is left out, which can move the gradients at and beside In. In our tests it moved some heavy elements' by next to nothing, and Bi's in Bi₂Se₃ by over half."], "caution": "Some of these results are doubtful; see the notes after them.", "values": {"sites": {"Ti": {"Vzz_1e21_V_per_m2": -0.18, "asymmetry": 0.0, "isotope": "49Ti", "quadrupole_coupling_size_MHz": 1.05, "highest_NQR_line_MHz": 0.225}, "Rh": {"Vzz_1e21_V_per_m2": -3.15, "asymmetry": 0.5}, "Zn1": {"Vzz_1e21_V_per_m2": -0.77, "asymmetry": 0.0, "isotope": "67Zn", "quadrupole_coupling_size_MHz": 2.27, "highest_NQR_line_MHz": 0.681}, "Zn2": {"Vzz_1e21_V_per_m2": 0.94, "asymmetry": 0.0, "isotope": "67Zn", "quadrupole_coupling_size_MHz": 2.77, "highest_NQR_line_MHz": 0.83}, "In": {"Vzz_1e21_V_per_m2": 0.13, "asymmetry": 0.0, "Vzz_axis": "along c", "isotope": "115In", "quadrupole_coupling_size_MHz": 2.5, "highest_NQR_line_MHz": 0.417}}}, "structure": {"cell": {"a": 4.3, "c": 6.211}, "sites": [["Ti", "1a", 0, 0, 0], ["Rh", "4i", 0, 0.5, 0.2409], ["Zn", "1b", 0, 0, 0.5], ["Zn", "1c", 0.5, 0.5, 0], ["In", "1d", 0.5, 0.5, 0.5]], "relaxed_in": "r²SCAN", "starting_structure": "a calculated one from the Open Quantum Materials Database"}, "ground_state": {"method": "r²SCAN", "program": "dft", "energy_above_hull_meV_per_atom": 0, "magnetic_order": "none"}, "notes_on_the_results": {"notes": ["At In, a coarser mesh of k-points changes the gradient by 16%.", "By Löwdin's projections, In's p orbital along the axis of Vzz holds 0.84 electrons, and the two across it 0.88 each on average. These counts move charge from anions to cations, so they compare only between sites with like neighbours, and to about 0.03 electron. In our tests an imbalance of under 0.2 electron followed the gradient poorly.", "At Ti, Rh, Zn1 and Zn2, a coarser mesh of k-points may change the gradient by up to a quarter, or by 0.04 × 10²¹ V/m² where it is small."]}, "run_times": {"this_property": ["r²SCAN single point with electric field gradients (8 atoms, 3,528 k-points): 18 s on 16 vCPUs (AMD EPYC).", "r²SCAN single point with electric field gradients (8 atoms, 1,620 k-points): 28 s on 4 vCPUs (AMD EPYC).", "r²SCAN single point (8 atoms, 768 k-points): 22 s on 4 vCPUs (AMD EPYC).", "Together these used 8.1 vCPU-minutes."]}}